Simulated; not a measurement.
{"formula": "HfMn2SiC", "space_group": "Cmcm", "property": "orbital make-up of the electronic states", "method": {"name": "r²SCAN, with Löwdin's projections of the states", "program": "our DFT code", "known_error": "In our tests on 61 crystals, our DFT code and VASP agreed within 0.05 eV on a centre and 1 point on a share nine times in ten, but another choice of orbitals often changes a share by 10 to 60% of itself, and typically moves a centre by 0.1 eV, or by 0.3 for an early metal's d and 0.7 for a metal's p."}, "notes": ["Our DFT code projects the states on free atoms' orbitals, made orthogonal by Löwdin's method, and our own script averages over energy, so counts and shares are approximate.", "A shell's centre is the mean energy of the middle 80% of its filled states, over all its element's atoms, and its marks are the means around their 10% and 90% points. Its count includes its share of the bonds, so a formally empty shell has one too.", "Energies are from the Fermi level, and states are counted down to −12 eV, or −17 for Hf 5d, Si 3p and C 2p. A shell may have gaps between its marks, so its centre is a mean and needn't be a level. Weight in a distant band can pull a mark far out, and the centre too.", "Densities of states are of both spins, and are converged to about 5%, except beside narrow peaks and in dips. Those at the Fermi level are averaged over about 0.1 eV, so beside a steep edge they take in its tail.", "The rest of the states lies in shells that aren't named, such as most elements' outer s, or in no orbital, as between the atoms. Most metals' empty p shells aren't projected on, so their neighbours' counts and shares take in part of that weight.", "These states are calculated without spin–orbit coupling, which would split Hf 5d.", "The remaining notes are on the crystal's structure and ground state.", "r²SCAN can give a metal moments that are too large, or that the real one lacks, and can choose the wrong order."], "values": {"filled_shells": {"Hf 5d": {"electrons_per_atom": 2.9, "centre_eV": null, "lower_mark_eV": null, "upper_mark_eV": -0.8}, "Mn 3d": {"electrons_per_atom": 5.9, "centre_eV": -2.48, "lower_mark_eV": -5.0, "upper_mark_eV": -0.7}, "Si 3p": {"electrons_per_atom": 3.1, "centre_eV": -4.03, "lower_mark_eV": -6.1, "upper_mark_eV": -1.9}, "C 2p": {"electrons_per_atom": 3.4, "centre_eV": -4.28, "lower_mark_eV": -6.0, "upper_mark_eV": -2.0}}, "states_at_the_fermi_level_per_eV_per_atom": 0.5, "mean_states_per_eV_per_atom_in_ranges_from_the_fermi_level": {"−1.5 to 0 eV": 0.65, "−0.3 to 0 eV": 0.46, "0 to 0.3 eV": 0.48, "0 to 1.5 eV": 0.58}, "shares_at_the_fermi_level_percent": {"Mn 3d": 67, "Hf 5d": 18, "C 2p": 6, "Si 3p": 4, "the rest": 5}, "states_at_the_fermi_level_per_eV_per_atom_of_its_element": {"Hf 5d": 0.44, "Mn 3d": 0.84, "Si 3p": 0.092, "C 2p": 0.16}}, "structure": {"cell": {"a": 3.399, "b": 10.715, "c": 6.917}, "sites": [["Hf", "4c", 0, 0.4654, 0.25], ["Mn", "8f", 0, 0.1664, 0.0552], ["Si", "4c", 0, 0.7414, 0.25], ["C", "4a", 0, 0, 0]], "relaxed_in": "r²SCAN", "starting_structure": "a calculated one from the Alexandria database"}, "ground_state": {"method": "r²SCAN", "program": "our DFT code", "energy_above_hull_meV_per_atom": 200, "magnetic_order": "antiferromagnetic"}, "notes_on_the_results": {"notes": ["Part of Hf 5d lies far down, among the s bands, which pull its lower mark down to −9.2 eV, and can pull its centre too, which comes out at −3.54 eV, so neither is given as a value.", "Within 1.5 eV of the Fermi level the density of states, per eV and atom and averaged over about 0.1 eV, is highest (1.16) at the lower end of that range. Within 1.5 eV of the Fermi level it is lowest (0.43) at +0.50 eV."]}, "run_times": {"this_property": ["Our DFT code, r²SCAN single point with density of states (20 atoms, 220 k-points, 1,140-point k-mesh for the density of states, spin-polarised): 3.9 min on 16 vCPUs (Intel Xeon)."]}}